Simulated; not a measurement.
{"formula": "RbNaPb2As2", "space_group": "P3m1", "property": "lattice thermal conductivity", "of": {"temperature_K": 600}, "method": {"name": "the phonons' Boltzmann equation with three-phonon, four-phonon and isotope scattering, and wave-like tunnelling between branches, on forces from r²SCAN+rVV10", "program": "The DFT code, phono3py 4.13 and FourPhonon 1.3, with our own scripts for the force constants", "known_error": "In our tests near 300 K, some in PBEsol, crystals that were too anharmonic for this method or had imaginary modes came out at 0.3 to 4 times the measured value."}, "notes": ["The crystal is taken as perfectly ordered, and any mixing of its elements on one kind of site, as in a solid solution, would usually lower the conductivity, and greatly if their masses differ widely.", "An element's sites are numbered in the order in which the structure lists them.", "Wavevectors q are in the reciprocal axes of the conventional cell.", "The vibrations are calculated without spin–orbit coupling, which can shift them with such heavy atoms.", "The remaining notes are on the crystal's structure and ground state.", "The ground state's two gaps alone don't show whether spin–orbit coupling has inverted the bands.", "Without spin–orbit coupling, the gap in r²SCAN+rVV10 of a compound of Pb, Bi or Po can be far wider than the real one, as it is in PbTe and Bi₂Te₃.", "With spin–orbit coupling a gap in r²SCAN+rVV10 is usually too narrow, unless the bands are inverted, so it needn't be nearer the real one than the gap without."], "caution": "Some of these results are doubtful; see the notes after them.", "structure": {"cell": {"a": 4.255, "c": 11.932}, "sites": [["Rb", "1a", 0, 0, 0], ["Na", "1b", "1/3", "2/3", 0.4957], ["Pb", "1c", "2/3", "1/3", 0.3029], ["Pb", "1c", "2/3", "1/3", 0.7532], ["As", "1a", 0, 0, 0.6367], ["As", "1b", "1/3", "2/3", 0.1887]], "relaxed_in": "r²SCAN+rVV10", "starting_structure": "a calculated one from the Open Quantum Materials Database"}, "values": {"conductivity_W_per_m_K": null}, "ground_state": {"method": "r²SCAN+rVV10", "program": "dft", "energy_above_hull_meV_per_atom": 3, "magnetic_order": "none"}, "notes_on_the_results": {"notes": ["The conductivity isn't settled, since at 600 K the calculated widths of its phonons are on average 8.9% of their frequencies, and we trust this perturbation theory only up to 8%. Without four-phonon scattering, whose calculated rates are unsure once they are so high, the mean width would be 5.4%. The fitted force constants give no imaginary phonon.", "The solution itself came to 0.66 W/(m K), as a mean over directions. That and the figures below may be far off, and count as no values. In our tests, crystals that were too anharmonic mostly came out at 0.4 to 0.9 times their measured conductivities, but CuI at 4 times. The force constants were fitted to the forces in 186 randomly displaced supercells, with Born charges found by perturbation theory with r²SCAN.", "By direction, the solution came to 0.79 W/(m K) in the plane of a and b, and 0.39 along c.", "The heat capacity is 1.32 MJ/(m³ K). In displacements as large as classical thermal motion's, the cubic forces are 30% of the harmonic ones. The strongest bonds set that figure, which says little of a loosely held atom. Over all the modes, most of which carry little heat, the phonons' widths are on average 8.9% of their frequencies, and would be 5.4% without four-phonon scattering. Four-phonon collisions make 27% of the scattering of those that carry the heat.", "Half of the heat is carried by phonons below 30 cm⁻¹, and nine tenths below 55, in a spectrum that reaches 189 and whose widest gap runs from 101 to 113. Half is carried by free paths of over 6.8 nm, in modes that hold 1.9% of the heat capacity. Half is carried by phonons that are faster than 1.4 km/s, and half by those that live longer than 4.8 ps. These medians follow whichever modes still carry the heat, so more scattering can raise them. Those figures are of the mean over directions. In the worst one, half of the heat is carried by modes that hold 1.1% of the heat capacity, and the carriers' velocities have a median component that way of 0.84 km/s, and their lifetimes a median of 4.3 ps. In the best, those are 1.0%, 1.1 km/s and 5.0 ps.", "By frequency, in steps of 10 cm⁻¹ from zero, the shares of the heat are 12, 22, 15, 20, 15, 10 and 2%, with 4% above 70. By branch, counted from the lowest at each wavevector, the first 6 carry 13, 23, 36, 9, 8 and 7%, and the other 12 together 4%.", "These are the 8 modes with the largest shares of the heat on this mesh of 2,023 wavevectors, each with its number of equivalent wavevectors, its frequency, speed and lifetime, and their joint share: branch 3 at q = (1/17, 0, 0), ×6, 16 cm⁻¹, 2.8 km/s, 45 ps, 8.5%; branch 2 at q = (1/17, 0, 0), ×6, 9 cm⁻¹, 1.6 km/s, 91 ps, 5.6%; branch 3 at q = (0, 0, 1/7), ×2, 9 cm⁻¹, 2.2 km/s, 57 ps, 1.6%; branch 3 at q = (1/17, 1/17, 0), ×6, 26 cm⁻¹, 2.5 km/s, 16 ps, 1.6%; branch 3 at q = (0, 1/17, 1/7), ×6, 20 cm⁻¹, 2.8 km/s, 9.2 ps, 1.4%; branch 1 at q = (1/17, 0, 1/7), ×6, 9 cm⁻¹, 1.5 km/s, 32 ps, 1.4%; branch 3 at q = (1/17, 0, 1/7), ×6, 19 cm⁻¹, 2.7 km/s, 9.1 ps, 1.2%; branch 2 at q = (1/17, 1/17, 1/7), ×12, 17 cm⁻¹, 1.7 km/s, 13 ps, 1.2%. The modes nearest Γ also stand for the longer waves that the mesh misses, so their shares, and those of the lowest frequencies, depend on the mesh. The four-phonon rates are sampled at random, so the lifetime and share of a mode that is scattered mostly that way can be far off.", "It would be 36% higher without four-phonon scattering, the same with one isotope of each element, and the same by relaxation times, which treat every collision as resisting the flow. Tunnelling between modes gives 17% of it, or 0.11 W/(m K), which is left out of the shares of the heat above. Our own correction for the longest sound waves, which phono3py's mesh samples poorly, gives 9% of the conductivity. In grains of 100 nm, whose walls scatter every phonon, it is 0.56 W/(m K), or 85% as much. That includes 0.11 W/(m K) of tunnelling, which was calculated again with the walls' scattering added to the modes' widths. Of the heat in those grains, tunnelling aside, half is carried below 34 cm⁻¹ and nine tenths below 57, and the lowest three branches carry 67%. With tunnelling, the conductivity within such a grain is 0.66 W/(m K) along a, 0.66 along b and 0.35 along c. Tunnelling isn't calculated again for the mean values without four-phonon scattering and with one isotope of each element, but is held at 0.11 W/(m K).", "By the fitted force constants, the lowest optical mode at Γ is 31 cm⁻¹, moving the atoms mostly perpendicular to c, with 71% of its kinetic energy on Pb (40% on Pb2 and 30% on Pb1) and 23% on As (13% on As1 and 10% on As2); and the lowest mode of the waves that double the cell, at A, is 20 cm⁻¹, moving the atoms mostly perpendicular to c, with 64% of its kinetic energy on Pb (53% on Pb1 and 11% on Pb2), 22% on As (18% on As2) and 11% on Rb. Under 40 cm⁻¹ the fit can be off by tens of cm⁻¹, and can hide a weak instability. A mode can be low because its atoms are heavy, so these shares needn't show which atom is held most loosely.", "At 600 K its phonons are strongly damped. Heat then also shifts their frequencies, which is left out, and can change the value by a third or more.", "A separate calculation of its harmonic spectrum, by frozen waves, found no imaginary mode at its own wavevectors."]}, "run_times": {"this_property": ["Drawing of randomly displaced supercells: 2 s on 4 vCPUs (Intel Xeon).", "r²SCAN+rVV10 single point, 136 runs: from 6 s (30 atoms, 8 k-points) to 25 s (30 atoms, 12 k-points) on 16 vCPUs, summing to 28 min.", "r²SCAN+rVV10 single point, 54 runs: from 20 s (24 atoms, 2×2×2 k-mesh) to 37 s (18 atoms, 16 k-points) on 4 vCPUs (Intel Xeon), summing to 25 min.", "r²SCAN DFPT permittivity and Born charges with their ground state (6 atoms, 243 k-points, 576-point k-mesh for the density and further k-points of its own for the field's response): 51 s on 16 vCPUs (Intel Xeon).", "phono3py and FourPhonon, phonon Boltzmann transport with three-phonon scattering and randomly sampled four-phonon processes, after a fit of force constants to given forces (6 atoms, 2,023 three-phonon q-points): 2.9 min on 16 vCPUs (AMD EPYC).", "Together these used 10 vCPU-hours."]}}